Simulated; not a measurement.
{"subject": "Segregation of Sb in place of Si to the coincidence interface of C54 TiSi2(001) with Ru(0001)", "series": ["Guests in place of Si at the coincidence interface of C54 TiSi2(001) with Ru(0001), in which the guest changes", "Sb in place of Si at the interfaces of TiSi2 (C54), in which the other material or the faces that meet changes"], "method": "Plane-wave PAW r²SCAN, at a cutoff of 450 eV, with no spin–orbit coupling, zero-point energy or entropy. The periodic cell has 132 sites and one guest for every 0.79 nm² of the interface, 9.5 Å from its images. Its size is fixed, and its second interface, whose atoms are held, is 14.9 Å away across the TiSi2. The learned potential PET-MAD proposed forms at the interface from 35 starts. r²SCAN relaxed 4 of those forms, mostly the likeliest to be lowest. The perfect crystal, in a cell of 96 sites, was searched likewise. Throughout, the perfect crystal included, the guest replaces one Si atom. It may prefer another sort of site, which isn't compared here. A guest beside a vacancy wasn't tried, and a large one may lie lower there. Nor was it tried on the sites of the Ru or inside that, where it may lie lower. Relaxations ran to 0.015 eV/Å, looser than the program's default, on 6 k-points with a Gaussian smearing of 0.25 eV. Each energy is a single point on 31 k-points, at a smearing of 0.15 eV, with a search for lower electronic states, extrapolated to no smearing. In those the program solves a few k-points and interpolates to the rest, which isn't its default, and the search's trials take a coarser mesh. The other cells' meshes are about as dense. The other methods are such single points on r²SCAN's lowest structures, scaled to their own volume of TiSi2: PBEsol (360 eV, lengths × 0.996) and RPBE (360 eV, lengths × 1.0114). Neighbours are an element's atoms up to 1.25 times as far as its nearest. A segregation energy is a form's energy less that of the guest's lowest form in the perfect crystal, so a negative one means that the interface binds it. Whether the guest would dissolve or precipitate isn't tested.", "known_errors": "In our tests on 6 cases at interfaces, twice the area moved the lowest segregation energy by 0.04 eV on average (8% of the mean size, and at most 0.11 eV), and the change in the work of separation by 0.07 eV on average (8% of the mean size, and at most 0.18 eV). Harder searches on other potentials found a form over 0.05 eV lower, in the bulk or at the interface, in none of 20 random cases, and on the faces in 4 of 20. None of those tests had a compound wire or SiO2. ", "lab_check": "Too few measurements could be compared to pass or fail our segregation energies at interfaces. Against the only one, a loosely measured enthalpy at Al's interface with Al₂O₃, r²SCAN bound the guest too weakly, by 57% of the measured size.", "clean_interface": {"method": "r²SCAN", "surface_cells_of_wire_and_partner": [1, 3], "angle_between_their_shortest_lattice_vectors_deg": 29.9, "wire_strain_percent": 0, "partner_principal_strains_percent": [2.0, 1.4], "wire_thickness_A": 14.9, "partner_thickness_A": 8.4, "wire_atoms_in_a_full_layer": 12, "wire_atoms_added_at_the_interface": 0, "wires_outer_layers": [{"atoms": 12, "spacing_from_the_partners_first_layer_A": 1.99}], "pairs_across_the_interface": {"Si-Ru": {"shortest_A": 2.45, "within_3.08_A": {"pairs_per_nm2": 30.5, "mean_A": 2.51}}, "Ti-Ru": {"shortest_A": 2.61, "within_3.67_A": {"pairs_per_nm2": 15.3, "mean_A": 2.63}}}, "work_of_separation_J_m2": 4.92, "work_of_parting_one_layer_within_the_wire_J_m2": 3.43, "found_by": "learned potentials' searches over translations and the number of the wire's formula units, with the lowest forms relaxed in r²SCAN. The orientation and termination were chosen, and the interface was kept sharp."}, "in_the_perfect_crystal": [{"form": "in place of Si", "r²SCAN": {"site_without_the_guest": {"neighbours": "5 Si at a mean 2.66 Å and 5 Ti at a mean 2.67 Å", "Voronoi_volume_A3": 13.9}, "guest_to_neighbours_A": {"Ti": [2.62, 2.62, 2.77, 2.77, 2.83], "Si": [2.68, 2.68, 2.79, 2.89, 2.9, 3.21, 3.21, 3.21, 3.21]}, "guest_Voronoi_volume_A3": 15.3, "largest_move_of_the_host_A": 0.17, "guest_Bader_charge_e": -0.59}}], "at_the_interface": [{"form": "in place of Si, 3.2 Å from the plane (the roomiest site)", "such_places_per_nm2": 5.09, "r²SCAN": {"site_without_the_guest": {"neighbours": "5 Si at a mean 2.69 Å and 5 Ti at a mean 2.66 Å", "Voronoi_volume_A3": 14.1}, "guest_to_neighbours_A": {"Ti": [2.63, 2.64, 2.75, 2.78, 2.83], "Si": [2.69, 2.77, 2.79, 2.87, 2.92, 3.22, 3.23, 3.23, 3.32]}, "guest_Voronoi_volume_A3": 15.6, "largest_move_of_the_host_A": 0.16, "guest_Bader_charge_e": -0.61, "segregation_energy_eV": -0.08}}, {"form": "in place of Si, 3.2 Å from the plane", "such_places_per_nm2": 5.09, "r²SCAN": {"site_without_the_guest": {"neighbours": "5 Ti at a mean 2.66 Å and 5 Si at a mean 2.68 Å", "Voronoi_volume_A3": 14.1}, "guest_to_neighbours_A": {"Ti": [2.62, 2.63, 2.76, 2.79, 2.83], "Si": [2.69, 2.76, 2.77, 2.87, 2.92, 3.21, 3.23, 3.23, 3.35]}, "guest_Voronoi_volume_A3": 15.5, "largest_move_of_the_host_A": 0.17, "guest_Bader_charge_e": -0.6, "segregation_energy_eV": -0.03}}, {"form": "in place of Si, 0.9 Å from the plane", "such_places_per_nm2": 5.09, "r²SCAN": {"site_without_the_guest": {"neighbours": "3 Ru at a mean 2.51 Å, 4 Ti at a mean 2.72 Å and 5 Si at a mean 2.82 Å", "Voronoi_volume_A3": 13.6}, "guest_to_neighbours_A": {"Ru": [2.61, 2.65, 2.68], "Ti": [2.66, 2.78, 2.79, 2.83], "Si": [2.73, 2.83, 2.83, 2.88, 3.22, 3.3]}, "guest_Voronoi_volume_A3": 15.0, "largest_move_of_the_host_A": 0.2, "guest_Bader_charge_e": -0.24, "segregation_energy_eV": 0.35}}, {"form": "in place of Si, 0.9 Å from the plane (the tightest site)", "such_places_per_nm2": 5.09, "r²SCAN": {"site_without_the_guest": {"neighbours": "3 Ru at a mean 2.51 Å, 4 Ti at a mean 2.72 Å and 5 Si at a mean 2.82 Å", "Voronoi_volume_A3": 13.6}, "guest_to_neighbours_A": {"Ru": [2.61, 2.63, 2.71], "Ti": [2.64, 2.79, 2.8, 2.81], "Si": [2.76, 2.82, 2.82, 2.88, 3.19, 3.32]}, "guest_Voronoi_volume_A3": 15.0, "largest_move_of_the_host_A": 0.19, "guest_Bader_charge_e": -0.25, "segregation_energy_eV": 0.37}}], "lowest_form": {"segregation_energy_eV": {"r²SCAN": -0.08, "PBEsol": -0.06, "RPBE": -0.07}, "agreement": "The methods agree on the sign. In r²SCAN, PBEsol and RPBE the interface binds the guest. They span 0.02 eV, or 25% of the largest."}, "cohesion": {"method": "The cell is parted between its two materials by 13 Å of vacuum, with a dipole correction, and relaxed. The change in the work of separation is the guest's energy on the faces less that in its lowest form at the interface (Rice and Wang's measure), so a positive one strengthens it and a negative one embrittles it. This is ideal brittle parting, with no plasticity, and it matters only as far as the guest gathers there. r²SCAN relaxed 3 of the potential's forms on the faces. The two materials stay joined at the cell's second interface.", "lab_check": "This sort missed its lab check, of the sign of a guest's effect on adhesion. With the guest in the lowest form that counted on either face, r²SCAN (in some cases r²SCAN+rVV10) had the right sign in 12 of 13 cases where it lowers a measured adhesion, and in 6 of 11 where it raises one (3 of 11 before we found values on oxides' faces unsound, and stopped counting them). With the guest kept on the wire's face those were 9 of 13 and 9 of 11. Most of the measurements are loose, and a bare face can be far more reactive than a real one.", "with_the_guest_on_the_face_of_the_wire": {"form": "in place of Si, 0.8 Å beyond the outermost plane of the face of TiSi2", "r²SCAN": {"site_without_the_guest": {"neighbours": "4 Si at a mean 2.68 Å and 4 Ti at a mean 2.71 Å"}, "guest_off_that_site_A": 0.82, "guest_to_neighbours_A": {"Si": [2.67, 3.08], "Ti": [2.85, 2.99, 3.02, 3.1]}, "largest_move_of_the_host_A": 0.44, "guest_Bader_charge_e": -0.65, "change_in_work_function_eV": 0.3, "segregation_energy_eV": -1.62}, "change_in_work_of_separation_eV_per_guest": {"r²SCAN": -1.54, "PBEsol": -1.31, "RPBE": -1.47}, "at_this_coverage": {"r²SCAN": {"J_m2": -0.31, "percent_of_the_clean_work": -6.4}}, "agreement": "The methods agree on the sign. In r²SCAN, PBEsol and RPBE it lowers the work of this parting, which may not be the easiest. They span 0.23 eV, or 15% of the largest."}, "with_the_guest_on_the_face_of_the_other_material": "No form there counted, so there's no value, though that parting may be the easier one.", "notes_on_the_results": {"doubts": ["The clean TiSi2 parts more easily within itself, so this isn't where the joint would break, and its own atoms may also gain by staying on the other face."]}}, "structure": {"about": "The lowest form at the interface, relaxed in r²SCAN, in Å, from the guest outwards. The interface is normal to z.", "cell": [[9.515, 0.0, 0.0], [4.715, 8.265, 0.0], [-1.969, -2.081, 23.231]], "atoms": "Sb 0.00 0.00 0.00; Ti -0.04 1.51 2.15; Ti 1.27 -0.66 -2.22; Si -1.21 0.83 -2.26; Ti 0.04 -2.75 0.02; Si -2.42 -1.36 -0.04; Ti -2.39 1.43 0.00; Si -0.04 -1.53 2.33; Ti 2.44 1.43 0.00; Si 2.54 -1.33 -0.05; Si 0.06 2.92 0.00; Si -1.19 -2.07 -2.17; Si 2.32 0.05 2.24; Si 1.18 2.09 -2.16; Si -2.45 0.05 2.23; Ti 2.34 -2.71 2.06; Ti -2.42 -2.72 2.06; Ti -3.53 -0.64 -2.18; Si 1.28 -3.37 -2.16; Ru -0.91 -0.08 4.12; Si 2.37 2.73 2.23; Ti -1.17 3.49 -2.17; Si -2.44 2.73 2.23; Si 3.64 0.77 -2.17; Ti -1.15 -0.65 -4.30; Si 1.25 0.76 -4.30; Ru 1.45 1.29 4.22; Ru 1.49 -1.46 4.18; Si -0.06 -4.12 2.24; Si 3.60 -2.07 -2.18; Si 2.36 4.13 -0.03; Si 4.76 0.00 -0.04; Si 1.20 -2.05 -4.31; Si -1.19 2.13 -4.33; Ru -0.94 2.69 4.18; Ru -0.93 -2.86 4.24; Si -3.47 -3.37 -2.16; Ti 4.71 1.41 2.05; Ti -4.71 -2.71 0.00; Ti 3.58 3.49 -2.16; Si -4.77 -1.40 2.23; Ru -3.28 -1.46 4.17; Ru -3.32 1.29 4.21; Si -1.10 -3.39 -4.29; Si 4.81 2.84 -0.02; Si -3.51 0.75 -4.30; Ti 3.60 -0.65 -4.30; Ru 3.85 -0.07 4.13; Ti 1.21 3.49 -4.30; Si -3.55 -2.04 -4.30; Si 3.56 2.10 -4.30; Ru 1.49 -4.20 4.13; Ru 3.84 2.67 4.17; Ru -0.14 1.30 6.28; Ru -0.12 -1.46 6.30; Si 0.09 -1.32 -6.43; Ti 0.03 1.42 -6.43; Si 5.91 2.09 -2.16; Si -4.82 -4.04 2.23; Ru 2.26 -0.07 6.31; Ru -3.27 -4.21 4.11; Ru -2.50 -0.08 6.30; Si 2.37 0.02 -6.43; Si -2.39 0.02 -6.43; Ru 2.24 2.68 6.30; Ru 2.26 -2.83 6.29; Ru -2.53 2.67 6.31; Ru -2.51 -2.84 6.29; Ti -2.33 -2.71 -6.42; Ti 2.43 -2.72 -6.43; Si -2.33 2.82 -6.43; Si 2.44 2.81 -6.43; Ru -0.10 -4.21 6.31; Ru -5.68 -2.84 4.21; Si -0.02 4.16 -6.43; Ru 4.62 1.30 6.29; Si -5.86 -3.39 -4.30; Si -4.67 -1.32 -6.42; Ru -4.88 -1.46 6.31; Ti 4.79 1.42 -6.42; Ti 5.96 3.49 -4.30; Si 7.11 4.13 -0.03; Ru -0.91 -0.07 8.37; Si -0.03 0.03 -8.54; Ru 1.44 1.30 8.39; Ru 1.47 -1.46 8.37; Ru -0.93 2.68 8.37; Ru -0.91 -2.83 8.39; Si -2.30 -1.33 -8.55; Si 2.46 -1.33 -8.55; Si 4.73 4.16 -6.43; Si 0.06 2.80 -8.55; Ru -4.86 -4.20 6.31; Ti 0.04 -2.71 -8.58; Ti -2.36 1.42 -8.58; Ti 2.40 1.42 -8.58; Ru -3.29 -1.45 8.37; Ru -3.31 1.30 8.39; Ru 3.85 -0.08 8.37; Ru 1.49 -4.21 8.37; Ru 3.83 2.67 8.37; Si 4.73 0.04 -8.54; Si 2.33 4.17 -8.54; Ru -3.27 -4.21 8.37; Ti -4.72 -2.71 -8.58; Si 4.82 2.80 -8.55; Ru -5.67 -2.84 8.39; Ru -0.13 -1.46 10.46; Ru -0.12 1.31 10.54; Ti 1.17 -0.73 -10.62; Ru 2.26 -0.06 10.50; Ru -2.50 -0.06 10.50; Si -1.26 0.70 -10.80; Ru 2.23 2.67 10.46; Si 1.15 2.00 -10.79; Si -1.21 -2.14 -10.79; Ru -2.53 2.67 10.46; Ru 2.28 -2.82 10.54; Ru -2.48 -2.82 10.54; Ti -1.23 3.40 -10.62; Ti -3.59 -0.73 -10.62; Ru -0.10 -4.19 10.50; Si 3.50 0.70 -10.80; Si 3.55 -2.14 -10.79; Ru 4.64 1.31 10.54; Ru -4.89 -1.46 10.46; Ti 3.52 3.40 -10.62; Si 7.09 4.17 -8.55; Si 1.10 4.83 -10.80; Ru -4.86 -4.19 10.50; Si 5.91 2.00 -10.79; Si 5.85 4.83 -10.80"}, "run_times": ["relaxations with the learned potential PET-MAD, which propose the guest's sites, 3 runs (96 to 132 atoms): 73 to 170 s each on 16 vCPUs (AMD EPYC, Intel Xeon).", "r²SCAN relaxation, 14 runs (96 to 132 atoms): 79 to 977 s each on 8 vCPUs (AMD EPYC, Intel Xeon).", "r²SCAN single point, with a search for lower electronic states, in the DFT code, 2 runs (96 atoms): 330 to 940 s each on 8 vCPUs (AMD EPYC, Intel Xeon).", "PBEsol stresses of the perfect crystal, for its lattice, in the DFT code (6 atoms): 76 s on 16 vCPUs (AMD EPYC).", "PBEsol single point, with a search for lower electronic states, in the DFT code, 2 runs (96 atoms): 191 to 216 s each on 8 vCPUs (AMD EPYC).", "RPBE stresses of the perfect crystal, for its lattice, in the DFT code (6 atoms): 59 s on 16 vCPUs (AMD EPYC).", "RPBE single point, with a search for lower electronic states, in the DFT code, 2 runs (96 atoms): 138 to 179 s each on 8 vCPUs (AMD EPYC).", "r²SCAN single point, with a search for lower electronic states, in the DFT code, 5 runs (132 atoms): 495 to 1,114 s each on 16 vCPUs (AMD EPYC, Intel Xeon).", "PBEsol single point, with a search for lower electronic states, in the DFT code, 3 runs (132 atoms): 22 to 31 s each on one H100.", "PBEsol single point, with a search for lower electronic states, in the DFT code, 2 runs (132 atoms): 18 to 25 s each on one H200.", "RPBE single point, with a search for lower electronic states, in the DFT code, 3 runs (132 atoms): 18 to 25 s each on one H100.", "RPBE single point, with a search for lower electronic states, in the DFT code (132 atoms): 291 s on 16 vCPUs (AMD EPYC).", "r²SCAN single point, with a search for lower electronic states, in the DFT code (132 atoms): 56 s on one H200.", "r²SCAN single point, with a search for lower electronic states, in the DFT code, 3 runs (132 atoms): 65 to 73 s each on one H100.", "RPBE single point, with a search for lower electronic states, in the DFT code (132 atoms): 22 s on one H200."]}